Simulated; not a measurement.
{"formula": "VSe2", "space_group": "Cmce", "property": "electric field gradients and quadrupole couplings", "method": {"name": "r²SCAN+rVV10", "program": "dft", "known_error": "In our tests on 74 crystals, none a known magnet or with a U, 83 quadrupole couplings lay typically 10% from the measured ones, but small ones can be far off, and in four salts with nearly degenerate d orbitals Fe's Mössbauer splittings were mostly 1.6 to 3 times too large."}, "notes": ["The gradients are for atoms at rest. Vzz is the tensor's principal value of largest size. A coupling is the size of eQVzz/h, for the isotope's tabulated quadrupole moment Q (Stone, IAEA, INDC(NDS)-0833, 2021). A site's number counts its element's sites in the structure's order.", "The gradients are those of the magnetic state, whose order, uneven filling of the orbitals or slight distortion can give a site a gradient or an asymmetry that the structure's symmetry forbids. Where it makes a site's atoms differ, the largest is given. An NQR line leaves out the hyperfine field of that order, which would split it.", "The remaining notes are on the crystal's structure and ground state.", "Without a U, the gap in r²SCAN+rVV10 of a compound with moments on an open d shell can be several times too narrow.", "r²SCAN+rVV10 can choose the wrong magnetic order, or give one to a crystal that really has none."], "caution": "The crystal's structure or ground state is in some doubt; see the notes after the results.", "structure": {"cell": {"a": 3.341, "b": 5.77, "c": 25.736}, "sites": [["V", "8f", 0, -0.0004, 0.124], ["Se", "8f", 0, 0.1668, 0.5626], ["Se", "8f", 0, 0.1668, 0.6855]], "relaxed_in": "r²SCAN+rVV10", "starting_structure": "a calculated one from the Alexandria database"}, "values": {"sites": {"V": {"Vzz_1e21_V_per_m2": -5.5, "asymmetry": 0.01, "Vzz_axis": "along c", "isotope": "51V", "quadrupole_coupling_size_MHz": 6.92, "highest_NQR_line_MHz": 1.48}, "Se1": {"Vzz_1e21_V_per_m2": -9.7, "asymmetry": 0.0}, "Se2": {"Vzz_1e21_V_per_m2": -9.95, "asymmetry": 0.01}}}, "ground_state": {"method": "r²SCAN+rVV10", "program": "dft", "energy_above_hull_meV_per_atom": 8, "magnetic_order": "antiferromagnetic", "kind_of_order_is_decided_in_this_method": false}, "notes_on_the_results": {"notes": ["Among the atoms of V, Vzz lies along 2 different directions.", "By Löwdin's projections, V's d orbitals hold 3.82 electrons, and dxy + dx²−y² − (dxz + dyz)/2 − dz² is −0.13, with z along the axis of Vzz. These counts move charge from anions to cations, so they compare only between sites with like neighbours, and to about 0.03 electron. A positive imbalance makes Vzz more positive, but uneven p orbitals, which aren't counted, often outweigh it.", "The remaining notes are on the crystal's structure and ground state.", "The magnetic order is undecided, since the lowest states are too close to rank with confidence.", "The gap depends on the order: in r²SCAN+rVV10 and on the same k-points, another state, with a net moment of 0.5 μB per formula unit, has a gap that is 0.09 eV narrower."]}, "run_times": {"this_property": ["r²SCAN+rVV10 single point with electric field gradients (12 atoms, 200 k-points, spin-polarised): 52 s on 16 vCPUs (AMD EPYC).", "r²SCAN+rVV10 single point (12 atoms, 200 k-points, spin-polarised): 39 s on 16 vCPUs (AMD EPYC).", "Together these used 24 vCPU-minutes."]}}